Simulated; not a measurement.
{"formula": "Sr4Ga(CN2)N3", "space_group": "P2_1/c", "property": "spin–orbit splittings at the band edges", "method": {"name": "r²SCAN with spin–orbit coupling", "program": "dft", "known_error": "In our tests on 11 semiconductors with no atom heavier than tellurium, r²SCAN's split-off energies were typically 5% under the measured ones (in Carrier and Wei, arXiv:cond-mat/0403409), while its gaps are usually too narrow, and its spin splittings have had only one test against measurement (Sakano et al., arXiv:1205.3005)."}, "notes": ["The bands, and so the gap, were made self-consistent with spin–orbit coupling, with no atom moved.", "The crystal has an inversion, which with time reversal keeps every level twofold, so no band's spins are split.", "The remaining notes are on the crystal's structure and ground state.", "The gap in r²SCAN is typically 20 to 30% too narrow, by our tests."], "structure": {"cell": {"a": 13.493, "b": 7.43, "c": 7.439, "beta": 97.99}, "sites": [["Sr", "4e", 0.0189, 0.2487, 0.4943], ["Sr", "4e", 0.1799, 0.5286, 0.7834], ["Sr", "4e", 0.3293, 0.1562, 0.6666], ["Sr", "4e", 0.3541, 0.6795, 0.5156], ["Ga", "4e", 0.1445, 0.5165, 0.2911], ["C", "4e", 0.4536, 0.0527, 0.2956], ["N", "4e", 0.0039, 0.5052, 0.2568], ["N", "4e", 0.2186, 0.6538, 0.1414], ["N", "4e", 0.2226, 0.1406, 0.9571], ["N", "4e", 0.3773, 0.0048, 0.3564], ["N", "4e", 0.4757, 0.6055, 0.2775]], "relaxed_in": "r²SCAN", "starting_structure": "a measured one from the Crystallography Open Database"}, "values": {"r²SCAN_gap_without_the_coupling_eV": 1.91, "r²SCAN_gap_with_the_coupling_eV": 1.9, "valence_top_at": "Γ", "conduction_bottom_at": "Γ", "valence_spin_splitting_meV": 0, "valence_spin_splitting_coefficient_α_eV_Å": 0, "conduction_spin_splitting_meV": 0, "conduction_spin_splitting_coefficient_α_eV_Å": 0}, "ground_state": {"method": "r²SCAN", "program": "dft", "energy_above_hull_meV_per_atom": 0, "magnetic_order": "none"}, "notes_on_the_results": {"notes": ["Without the coupling, neither edge is a threefold level that lies clear of the other bands, so no split-off energy is given."]}, "run_times": {"this_property": ["r²SCAN+SOC single point with band energies (44 atoms, 12 k-points, with a search for the band edges over many further k-points): 61 s on 16 vCPUs (AMD EPYC)."]}}